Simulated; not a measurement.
{"formula": "Cu2MnCl6", "space_group": "P2_1/c", "property": "electric field gradients and quadrupole couplings", "method": {"name": "r²SCAN+U (U = 3 eV on Cu and 1.7 eV on Mn)", "program": "dft", "known_error": "In our tests on 74 crystals, none a known magnet or with a U, 83 quadrupole couplings lay typically 10% from the measured ones, but small ones can be far off, and in four salts with nearly degenerate d orbitals Fe's Mössbauer splittings were mostly 1.6 to 3 times too large."}, "notes": ["The gradients are for atoms at rest. Vzz is the tensor's principal value of largest size. A coupling is the size of eQVzz/h, for the isotope's tabulated quadrupole moment Q (Stone, IAEA, INDC(NDS)-0833, 2021). A site's number counts its element's sites in the structure's order.", "The gradients are those of the magnetic state, whose order, uneven filling of the orbitals or slight distortion can give a site a gradient or an asymmetry that the structure's symmetry forbids. Where it makes a site's atoms differ, the largest is given. An NQR line leaves out the hyperfine field of that order, which would split it.", "The remaining notes are on the crystal's structure and ground state.", "In our tests on five chlorides and bromides, the gap in r²SCAN with a U was up to 1.5 eV too narrow.", "r²SCAN+U can choose the wrong magnetic order, or give one to a crystal that really has none.", "Where Cu is beyond divalent, the gap and the moments can be false: r²SCAN with a U gave both to LaCuO₃, whose films are paramagnetic metals (Wang et al., arXiv:2504.07369, 2025)."], "caution": "Some of these results are doubtful; see the notes after them.", "values": {"sites": {"Cu": {"Vzz_1e21_V_per_m2": -15.5, "asymmetry": 0.03, "Vzz_axis": "at 89° to its shortest bond (to Cl)", "isotope": "63Cu", "quadrupole_coupling_size_MHz": 82.6, "highest_NQR_line_MHz": 41.3}, "Mn": {"Vzz_1e21_V_per_m2": 6.67, "asymmetry": 0.3, "isotope": "55Mn", "quadrupole_coupling_size_MHz": 53.2, "highest_NQR_line_MHz": 15.7}, "Cl1": {"Vzz_1e21_V_per_m2": 12.8, "asymmetry": 0.9, "isotope": "35Cl", "quadrupole_coupling_size_MHz": 25.4, "highest_NQR_line_MHz": 14.3}, "Cl2": {"Vzz_1e21_V_per_m2": 9.57, "asymmetry": 0.46, "isotope": "35Cl", "quadrupole_coupling_size_MHz": 18.9, "highest_NQR_line_MHz": 9.78}, "Cl3": {"Vzz_1e21_V_per_m2": 15.9, "asymmetry": 0.99, "isotope": "35Cl", "quadrupole_coupling_size_MHz": 31.3, "highest_NQR_line_MHz": 18.0}}}, "structure": {"cell": {"a": 6.162, "b": 5.711, "c": 11.989, "beta": 113.8}, "sites": [["Cu", "4e", 0.3417, 0.0139, 0.8317], ["Mn", "2a", 0, 0, 0], ["Cl", "4e", 0.047, 0.243, 0.8433], ["Cl", "4e", 0.3158, 0.7659, -0.0208], ["Cl", "4e", 0.362, 0.2335, 0.1795]], "relaxed_in": "r²SCAN+U (U = 3 eV on Cu and 1.7 eV on Mn)", "starting_structure": "a calculated one from the Alexandria database"}, "ground_state": {"method": "r²SCAN+U", "program": "dft", "energy_above_hull_meV_per_atom": 71, "magnetic_order": "antiferromagnetic"}, "notes_on_the_results": {"notes": ["Among the atoms of Cu, Vzz lies along 2 different directions.", "By Löwdin's projections, Cu's d orbitals hold 9.43 electrons, and dxy + dx²−y² − (dxz + dyz)/2 − dz² is −0.53, with z along the axis of Vzz. These counts move charge from anions to cations, so they compare only between sites with like neighbours, and to about 0.03 electron. A positive imbalance makes Vzz more positive, but uneven p orbitals, which aren't counted, often outweigh it.", "Where the asymmetry is near 1, Vzz's sign and axis say little.", "The remaining notes are on the crystal's structure and ground state.", "The crystal's relaxation moved far from the starting structure.", "The electrons with a U may settle in several states, and this is the lowest that a search found in this cell."]}, "run_times": {"this_property": ["r²SCAN+U single point with electric field gradients (18 atoms, 120 k-points, spin-polarised): 78 s on 16 vCPUs (Intel Xeon).", "r²SCAN+U single point (18 atoms, 120 k-points, spin-polarised): 2.1 min on 16 vCPUs (Intel Xeon).", "Together these used 55 vCPU-minutes."]}}